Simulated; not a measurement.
{"formula": "NiOsF6", "space_group": "R-3", "property": "refractive index and optical absorption", "method": {"name": "r²SCAN+U by independent particles, moved to HSE06's gap, without excitons, local fields, phonons or spin–orbit coupling", "program": "dft", "known_error": "We have no test on magnets, and in our tests on 54 other crystals with direct gaps over 1.2 eV, it missed the refractive index measured below the gap by 3% on average."}, "notes": ["Spin–orbit coupling, which is left out, may change the gap and this spectrum.", "The onsets share the error of HSE06's gap. In our tests on 44 magnetic insulators of 3d metals, HSE06 missed the measured gap, mostly an edge of absorption, by 0.7 eV on average, and was usually too wide.", "The remaining notes are on the crystal's structure and ground state.", "The magnetic orders were compared without spin–orbit coupling, which is strong on Os, and can change which is lowest.", "r²SCAN+U can choose the wrong magnetic order, or give one to a crystal that really has none."], "caution": "Some of these results are doubtful; see the notes after them.", "structure": {"cell": {"a": 4.963, "c": 13.821}, "sites": [["Ni", "3a", 0, 0, 0], ["Os", "3b", 0, 0, 0.5], ["F", "18f", 0.0073, 0.3584, 0.2496]], "relaxed_in": "r²SCAN+U (U = 2.4 eV on Ni)", "starting_structure": "a calculated one, made by putting other elements into a structure from the Materials Project or the Crystallography Open Database and relaxing it with the learned potential PET-OMat"}, "values": {"refractive_index_at_long_wavelengths": 1.69, "electronic_permittivity": 2.85, "refractive_index_at_589_nm": 1.73, "refractive_index_at_589_nm_by_polarisation": {"across c": 1.72, "along c": 1.75}, "birefringence_at_long_wavelengths": 0.038, "birefringence_at_589_nm": 0.054, "abbe_number": null, "onset_of_direct_absorption_at_1_per_μm_eV": 2.33, "onset_above_band_gap_eV": 0.08, "onset_of_direct_absorption_at_10_per_μm_eV": 4.14, "direct_absorption_at_589_nm_per_μm": 0, "efficiency_of_an_ideal_solar_cell_0.5_μm_thick_by_direct_absorption_percent": 6.5}, "ground_state": {"method": "r²SCAN+U", "program": "dft", "energy_above_hull_meV_per_atom": 8, "magnetic_order": "antiferromagnetic"}, "notes_on_the_results": {"notes": ["Every transition is moved up by 1.55 eV, which makes the least direct gap 2.26 eV, as in HSE06. That is also its band gap, to within 0.02 eV.", "The transition across r²SCAN+U's least direct gap is forbidden or nearly so: its Kane energy 2|p|²/m is under 0.01 eV. No transition at that point up to 3.0 eV higher has a mean Kane energy of 1 eV.", "The polarisations' onsets lie close together: their spread, from where one reaches 1 per μm to where all do, is 0.04 eV.", "Up to 9 eV, the mean ε₂, smoothed by 0.1 eV, has 6 peaks, of which the lowest in energy and the most prominent are 0.20 at 3.0 eV, 0.77 at 4.2 eV, 1.2 at 5.7 eV and 2.5 at 7.1 eV.", "The mean index doesn't rise from 656 nm to 486, where it is 1.72 and 1.69, so it has no Abbe number.", "Sunlight (AM1.5G) offers 9.8 mA/cm² above the band gap of 2.25 eV, of which a film 500 nm thick on a mirror, with no reflection at its front, absorbs 3.6. With only the radiative loss of a perfect absorber with that gap, a film's efficiency would be 6.5%. That is as uncertain as the absorption near the edge.", "The shift exceeds the gap that it corrects, so the strength of the absorption near the edge is uncertain. Where that absorption is strong, the index is uncertain too, even at long wavelengths. In a magnet one shift for all transitions is crude, and those within an ion's own shell, which colour many such crystals, are missing. Its magnetic order, with its orbitals, has less symmetry than the given structure, and so adds to any difference between polarisations. Domains, or warmth, would average that part out. If p, d or f levels of Os form a band edge, spin–orbit coupling mixes them, which can brighten a weak or forbidden transition, though not one that parity forbids.", "The order of its spins splits polarisations that the given structure makes alike, so the spread of the onsets is unsure, and the birefringence may owe something to that order.", "The remaining notes are on the crystal's structure and ground state.", "In its magnetic order, a distortion strains the crystal by up to 0.9% and shifts atoms by up to 0.03 Å, which is averaged out in the structure that is given.", "The crystal has moments on Os, which has no U, and in our tests on such compounds the gap in r²SCAN+U was typically a third of HSE06's."]}, "run_times": {"this_property": ["HSE06 single point with band energies (16 atoms, 48 k-points, bands at 6 k-points, spin-polarised): 45 s on 16 vCPUs (AMD EPYC).", "r²SCAN+U single point with independent-particle optics (16 atoms, 256 k-points, 141 bands, k·p interpolation between the k-points, spin-polarised): 1.8 min on 16 vCPUs (AMD EPYC).", "r²SCAN+U single point with independent-particle optics (16 atoms, 256 k-points, 1 k-point for the optics, 41 empty bands, spin-polarised): 74 s on 16 vCPUs (AMD EPYC).", "Together these used 60 vCPU-minutes."]}}